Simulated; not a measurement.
{"formula": "CdZn3O4", "space_group": "P3m1", "property": "Seebeck coefficient against doping and temperature", "of": {"carriers": "electrons"}, "method": {"name": "Boltzmann equation at a constant relaxation time, on r²SCAN's bands with spin–orbit coupling", "program": "The DFT code and BoltzTraP2 26.3.1", "known_error": "In our tests on 18 doped crystals with gaps under 1 eV in r²SCAN, it missed 76 measured coefficients by 24 μV/K in the median, and nine in ten by under 100. Our checks add no k-points between the lines that a note describes, so a value can occasionally be off by several times what they show, above all where many bands cross near an edge, as in a supercell."}, "notes": ["The undoped values hang on the gap, and the coefficient above all on the assumption that electrons and holes have the same relaxation time. At 300 K they hold only for a perfect crystal, since a real one's defects can outnumber so few carriers.", "Each mass is that of one parabolic band with as many electrons and the same conductivity or Seebeck coefficient. Those are of the electrons alone, and count the undoped crystal's own among them.", "The values without an axis are for grains of all orientations side by side.", "While one sign of carrier conducts, the coefficient depends on how the relaxation time changes with energy, and not on its length. The second set of values has scattering in proportion to the density of states, which in doped crystals missed measurements by more, nearly always falling short, and sometimes had the wrong sign.", "The highest power factor is sought among the dopings of 10¹⁷ to 10²¹ per cm³ that give the coefficient the carriers' own sign, and leave the Fermi level within 0.5 eV of the gap.", "Doping only moves the Fermi level in the static crystal's bands, which is crude at 10²¹ per cm³. Phonon drag and polarons are left out, and whether the crystal can be so doped or so heated isn't calculated.", "The remaining notes are on the crystal's structure and ground state.", "The gap of an oxide of Zn, Cd, In or tetravalent Sn in r²SCAN is often half the real one."], "caution": "Some of these results are doubtful; see the notes after them.", "values": {"net_doping_per_cm3": [1e+18, 1e+19, 1e+20, 1e+21], "seebeck_coefficient_microvolt_per_K": {"300 K": [-254, -97, -29, null], "600 K": [-346, -170, -59, null], "900 K": [-286, -218, -87, null]}, "seebeck_coefficient_with_scattering_by_density_of_states_microvolt_per_K": {"300 K": [-201, -55, -6, null], "600 K": [-285, -111, -15, null], "900 K": [-260, -153, -28, null]}, "seebeck_coefficient_by_axis_microvolt_per_K": {"a": {"300 K": [-254, -97, -30, null], "600 K": [-344, -170, -59, null], "900 K": [-267, -217, -89, null]}, "c": {"300 K": [-255, -98, -29, null], "600 K": [-348, -171, -57, null], "900 K": [-321, -220, -83, null]}}, "conductivity_over_relaxation_time_1e18_per_ohm_m_s": {"300 K": [0.17, 1.5, 9.9, null], "600 K": [0.15, 1.4, 9.7, null], "900 K": [0.36, 1.3, 9.3, null]}, "conductivity_over_relaxation_time_by_axis_1e18_per_ohm_m_s": {"a": {"300 K": [0.16, 1.5, 9.6, null], "600 K": [0.15, 1.3, 9.4, null], "900 K": [0.36, 1.3, 9.1, null]}, "c": {"300 K": [0.17, 1.6, 10, null], "600 K": [0.16, 1.4, 10, null], "900 K": [0.36, 1.4, 9.7, null]}}, "undoped_seebeck_coefficient_microvolt_per_K": {"300 K": -849, "600 K": -417, "900 K": -280}, "undoped_seebeck_coefficient_with_scattering_by_density_of_states_microvolt_per_K": {"300 K": -922, "600 K": -436, "900 K": -278}, "undoped_seebeck_coefficient_by_axis_microvolt_per_K": {"a": {"300 K": -796, "600 K": -382, "900 K": -253}, "c": {"300 K": -956, "600 K": -488, "900 K": -336}}, "undoped_conductivity_over_relaxation_time_1e18_per_ohm_m_s": {"300 K": 3.7e-05, "600 K": 0.027, "900 K": 0.29}, "undoped_conductivity_over_relaxation_time_by_axis_1e18_per_ohm_m_s": {"a": {"300 K": 3.8e-05, "600 K": 0.027, "900 K": 0.29}, "c": {"300 K": 3.7e-05, "600 K": 0.027, "900 K": 0.29}}, "undoped_carriers_of_each_sign_per_cm3": {"300 K": 210000000000000.0, "600 K": 1.7e+17, "900 K": 2.1e+18}, "fermi_level_above_the_conduction_band_bottom_eV": {"300 K": [0.0, 0.1, 0.37, null], "600 K": [-0.08, 0.07, 0.36, null], "900 K": [-0.1, 0.03, 0.34, null]}, "conductivity_mass_in_electron_masses": {"300 K": [0.17, 0.19, 0.28, null], "600 K": [0.19, 0.21, 0.29, null], "900 K": [0.22, 0.23, 0.3, null]}, "seebeck_mass_in_electron_masses": {"300 K": [0.15, 0.16, 0.21, null], "600 K": [0.16, 0.17, 0.21, null], "900 K": [0.18, 0.18, 0.22, null]}, "highest_power_factor_over_relaxation_time_1e10_W_per_m_K2_s": {"300 K": 1.5, "600 K": 4.1, "900 K": 7.5}, "doping_at_that_power_factor_per_cm3": {"300 K": 5e+18, "600 K": 2e+19, "900 K": 4e+19}, "seebeck_coefficient_at_that_power_factor_microvolt_per_K": {"300 K": -134, "600 K": -133, "900 K": -131}, "gap_of_these_bands_eV": 0.58}, "structure": {"cell": {"a": 3.299, "c": 10.877}, "sites": [["Cd", "1a", 0, 0, 0], ["Zn", "1a", 0, 0, 0.4951], ["Zn", "1b", "1/3", "2/3", 0.2587], ["Zn", "1b", "1/3", "2/3", 0.7311], ["O", "1a", 0, 0, 0.2029], ["O", "1a", 0, 0, 0.6755], ["O", "1b", "1/3", "2/3", 0.4393], ["O", "1b", "1/3", "2/3", 0.9098]], "relaxed_in": "r²SCAN", "starting_structure": "a calculated one from the Materials Project"}, "ground_state": {"method": "r²SCAN", "program": "dft", "energy_above_hull_meV_per_atom": 56, "magnetic_order": "none"}, "notes_on_the_results": {"notes": ["The undoped crystal's own electrons and holes change the coefficient by 10 μV/K or more up to 10¹⁸ per cm³ at 900 K, and the second set's often at heavier doping and lower temperature too. Those values hang on the gap, and on giving electrons and holes the same relaxation time. r²SCAN usually makes a gap too narrow. HSE06 gives these bands a gap of 1.70 eV.", "The bands have a gap of 0.58 eV, against a gap of 0.59 eV without spin–orbit coupling.", "Within 0.3 eV of their bottom, the conduction bands have minima at Γ (one valley).", "The sums count the calculated bands' states within 1.2 eV of the band edges, with BoltzTraP2's limit on the Fermi function's argument (fd._FD_XMAX) set to 60. For the second set, our script finds the mean squared velocity at each energy in bins of 0.005 meV, on up to eight randomly shifted k-meshes.", "BoltzTraP2 interpolated the bands from 210 k-points that symmetry leaves distinct, and misses further points near the edges by about 1 meV. The crystal's lattice planes lie up to 10.9 Å apart, so each k-point near a band edge was put on a line of 16 across the zone, at right angles to those planes. As a check, the sums were repeated with lines of half as many, and with a Fourier series that is smoother from one line to the next, each time with other random shifts. That changes the given tables of Seebeck coefficients and conductivities by 1% or less, with a coefficient's size taken as at least 86 μV/K and at most 500.", "A null Seebeck coefficient at one doping is where the Fermi level would lie over 0.5 eV beyond the gap, which wasn't calculated.", "The remaining notes are on the crystal's structure and ground state.", "Another structure of this formula, one from Alexandria in space group Pmn2_1, lies 31 meV per atom below the crystal."]}, "run_times": {"this_property": ["r²SCAN+SOC single point with band energies, 3 runs (8 atoms, 225 k-points): from 8 s (bands at 9 k-points) to 11 s (bands at 58 k-points) on 16 vCPUs (AMD EPYC), summing to 29 s.", "r²SCAN+SOC single point with band energies (8 atoms, 225 k-points, bands at 139 k-points): 1.7 min on 4 vCPUs (Intel Xeon).", "BoltzTraP2, band interpolation and Boltzmann transport, 3 runs (8 atoms, 20 bands): from 34 s to 40 s (both of those: 210 irreducible k-points) on 4 vCPUs (AMD EPYC), summing to 1.9 min.", "BoltzTraP2, band interpolation and search for valleys (8 atoms, 20 bands, 77 irreducible k-points): 5 s on 4 vCPUs (Intel Xeon).", "Together these used 22 vCPU-minutes."]}}